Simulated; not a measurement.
{"material": "amorphous SiO₂/largely crystalline HfO₂ with an oxide layer of 75% Ge and 25% In", "family": "dipole layers between amorphous silica and largely crystalline hafnia", "design": {"dopant": "In", "codopant": "Ge", "share": 75}, "added_cations_1e14_per_cm2": {"Ge": 5.44, "In": 1.81}, "method": "Learned potentials made this structure. NEP89 quenched the two films, and PET-MAD relaxed them, and then, with every mass set to 25 u, melted the middle of the stack at 5000 K, held it at 3200 K for 4.5 ps, cooled it to 1400 K in 9 ps and then to 100 K, and relaxed it. r²SCAN at 500 eV (PAW, Γ point, dipole correction) then relaxed it for up to 12 steps, towards 0.12 eV/Å. Atoms tagged 0 stayed where the potentials put them, and those tagged 2 moved as one body. The undoped stacks' and crystalline oxides' values were calculated beforehand in the DFT code, with the same PAW files. A threshold shift is the vacuum step of a blank, which is the same stack with a layer of HfO₂, less this stack's.", "check_against_measurements": "This method missed its check: for six elements, differences between mean shifts were 0.32 V off, where 0.25 was allowed and predicting no change gives 0.44. That supports a large change's direction, and not its size. The other quantities are unchecked. No measured shift was compared for Ge. No measured shift was compared for In.", "limits": "There is no silicon channel, gate metal or fixed charge, and the layer was put at the interface by hand. The potentials have no explicit long-range electrostatics. PET-MAD's energies favour large dipoles more than r²SCAN's do, so it probably exaggerates differences between layers. The slab's free faces can set its gap. The melt's height is fixed by an assumed volume for each oxide, which the added thickness mostly repeats.", "note": "This is one small glass. Its step scatters from glass to glass by 0.6 to 1.2 V, depending on the layer, so only the mean of many is a prediction. A state's shares are as the DFT code divides it among the atoms, and another division would give other shares.", "zero_of_the_shifts": "The blank only adds HfO₂ to HfO₂, which should shift nothing, yet its vacuum step lies 0.26 ± 0.05 V from that of the stack with no layer, for an unknown cause. So the zero of these shifts is unsure by about that much, and those from the blank were mostly more negative than the measured ones. This layer's mean shift is negative from the blank and positive from the stack with no layer, so the calculation doesn't show which way it moves a threshold.", "threshold_shift_of_all_cells_V": {"mean": -0.107, "standard_error": 0.071, "cells": 124, "mean_from_the_stack_with_no_layer": 0.168}, "r2SCAN": {"vacuum_step_hafnia_less_silica_eV": -1.281, "slab_gap_eV": 2.943, "highest_filled_state_shares": {"O": 0.94, "Si": 0.0, "Hf": 0.05, "In": 0.0, "Ge": 0.0}, "lowest_empty_state_shares": {"O": 0.51, "Si": 0.01, "Hf": 0.04, "In": 0.37, "Ge": 0.06}, "threshold_shift_V": -0.344, "largest_force_left_eV_per_angstrom": 0.091, "dopants": {"Ge": {"effective_coordination_number": 4.26, "oxygen_bond_angstrom": 1.774, "share_of_its_oxygens_on_Si": 0.27, "share_of_its_oxygens_on_Hf": 0.59}, "In": {"effective_coordination_number": 4.75, "oxygen_bond_angstrom": 2.132, "share_of_its_oxygens_on_Si": 0.56, "share_of_its_oxygens_on_Hf": 0.78}}, "Si_O_Si_bridges": 40, "oxygens_on_one_Si": 16, "O_O_bonds": 0}, "structure_from_the_learned_potentials": {"cell_angstrom": [10.5, 10.5, 29.0], "elements": "O Si O O O O O O O O O O O Si Si Si O O Si Si O O O O Si Si O Si Si O Si O Si O O O O Si O Si Si O O O Si O O O O O Si O O O O O O O Si O Si O Si O O Si Si Si Si O O O O Hf O O O Hf O O O Hf O O Hf O O Hf Hf O O Hf O O O O Hf O O O O Hf Hf O Hf O Hf Hf O Hf O O O Hf O O Hf O O Hf O O O Hf Hf O Hf O O O O Hf Hf O O Hf O O O O O Hf O O O O O In O O O O Ge O O O Ge O O Ge O O Ge Ge Ge O In", "tags": "10011000111011110011001000001110011011000111110101101001111000011100110012112122211122112221111112212122222121121222112122112111221221122111222111111111111111111111111", "positions_angstrom": [[7.041, 8.93, 11.751], [8.002, 7.991, 6.143], [7.133, 3.147, 7.514], [7.952, 6.529, 9.579], [2.89, 8.048, 9.745], [8.863, 3.274, 5.606], [6.727, 7.056, 5.756], [1.797, 2.548, 8.592], [9.385, 8.134, 12.726], [8.565, 9.646, 15.191], [1.021, 6.486, 10.648], [3.029, 1.208, 6.679], [9.071, 0.05, 12.219], [5.6, 9.571, 12.044], [0.518, 3.204, 12.187], [5.068, 8.654, 14.834], [7.755, 9.486, 5.481], [6.931, 1.698, 5.257], [2.887, 5.212, 12.576], [4.27, 1.612, 12.167], [6.109, 5.636, 7.889], [7.339, 0.576, 7.617], [0.014, 3.165, 10.612], [2.779, 5.827, 8.494], [5.842, 5.8, 6.302], [6.678, 1.872, 8.384], [9.803, 2.257, 8.061], [6.895, 0.259, 6.058], [4.343, 8.677, 9.446], [10.485, 6.095, 15.37], [0.35, 0.595, 16.941], [10.271, 7.116, 8.274], [10.006, 3.238, 6.743], [3.008, 0.992, 11.355], [3.754, 1.916, 13.675], [5.298, 10.439, 6.061], [3.434, 5.839, 11.174], [6.312, 3.419, 10.992], [10.113, 4.796, 7.189], [2.876, 5.554, 6.895], [8.895, 7.682, 8.932], [6.942, 2.314, 9.933], [7.224, 3.548, 12.343], [4.757, 9.563, 10.695], [8.637, 9.114, 11.637], [1.234, 9.678, 12.29], [8.03, 8.326, 7.727], [6.133, 4.901, 10.365], [1.516, 6.285, 6.31], [5.567, 0.656, 12.378], [1.457, 0.568, 11.486], [4.183, 9.732, 8.226], [4.816, 2.917, 11.39], [0.881, 2.665, 6.094], [4.234, 6.1, 6.171], [9.16, 8.76, 10.125], [3.571, 8.425, 15.46], [2.325, 9.268, 18.538], [2.484, 6.488, 9.968], [3.01, 3.944, 6.701], [10.464, 6.344, 6.85], [6.355, 4.455, 5.486], [4.367, 0.51, 7.264], [10.122, 3.902, 13.336], [0.689, 0.742, 10.058], [6.389, 6.149, 9.368], [2.219, 2.569, 7.013], [7.271, 3.165, 5.901], [0.388, 2.191, 9.331], [5.429, 7.463, 9.439], [9.401, 7.14, 5.844], [5.075, 1.674, 8.167], [7.62, 9.876, 19.575], [9.147, 10.104, 23.315], [3.991, 4.833, 19.626], [9.648, 1.333, 17.841], [5.647, 8.64, 21.922], [9.163, 0.509, 19.712], [2.147, 0.863, 21.735], [2.148, 3.389, 21.924], [7.398, 0.897, 23.691], [10.242, 10.158, 13.828], [7.608, 1.962, 19.978], [1.598, 1.306, 17.748], [7.396, 7.522, 22.212], [3.896, 6.148, 23.683], [5.745, 4.257, 17.675], [2.091, 0.598, 19.688], [2.148, 10.106, 23.317], [3.898, 8.956, 23.743], [9.145, 0.858, 21.732], [5.879, 0.308, 19.648], [8.99, 4.174, 18.061], [7.413, 7.112, 20.131], [0.281, 9.822, 19.728], [0.276, 4.785, 19.755], [7.267, 3.005, 18.237], [3.898, 0.898, 23.687], [2.148, 8.638, 21.924], [6.001, 7.347, 15.11], [5.648, 6.114, 21.73], [3.931, 3.254, 18.268], [3.897, 2.273, 22.216], [9.147, 3.384, 21.927], [5.647, 4.857, 23.312], [7.394, 3.708, 23.742], [3.896, 7.524, 22.214], [5.47, 5.778, 16.209], [7.396, 8.956, 23.739], [2.143, 7.068, 15.615], [5.471, 1.925, 18.604], [0.399, 3.705, 23.742], [7.29, 1.494, 16.844], [5.648, 10.107, 23.315], [9.149, 8.635, 21.924], [0.395, 6.146, 23.692], [8.978, 5.85, 19.545], [3.334, 2.164, 19.9], [9.151, 6.107, 21.731], [2.075, 5.746, 19.505], [2.142, 6.112, 21.733], [3.898, 3.707, 23.741], [2.078, 4.168, 18.196], [0.298, 3.248, 18.271], [0.397, 7.518, 22.217], [0.336, 3.436, 16.201], [5.765, 5.907, 19.579], [7.289, 4.625, 19.725], [0.398, 8.955, 23.743], [7.397, 6.149, 23.683], [5.853, 3.715, 14.961], [2.147, 4.856, 23.315], [7.396, 2.27, 22.217], [0.592, 7.269, 20.063], [5.295, 9.447, 18.225], [0.398, 2.27, 22.216], [5.647, 3.39, 21.921], [1.937, 3.958, 12.205], [0.66, 8.476, 14.673], [0.17, 9.454, 17.167], [5.65, 0.864, 21.735], [9.147, 4.855, 23.315], [0.395, 0.895, 23.687], [3.609, 2.923, 16.28], [0.752, 1.609, 12.583], [7.689, 1.54, 14.195], [8.24, 4.355, 15.077], [0.811, 7.562, 12.369], [3.94, 10.117, 20.252], [5.786, 10.044, 15.322], [9.496, 7.342, 18.062], [4.855, 8.763, 13.217], [4.128, 3.257, 14.7], [3.554, 5.745, 16.035], [0.399, 1.985, 20.063], [2.127, 6.381, 13.488], [10.016, 4.412, 15.074], [3.866, 7.306, 19.965], [1.672, 6.993, 17.712], [3.938, 8.796, 19.034], [3.984, 4.655, 13.61], [0.274, 0.804, 15.358], [0.616, 8.345, 18.604], [7.319, 3.24, 14.062], [7.293, 0.406, 15.514], [5.654, 6.802, 17.827], [9.511, 7.914, 16.036]]}, "structure_after_r2SCAN": {"cell_angstrom": [10.5, 10.5, 29.0], "elements": "O Si O O O O O O O O O O O Si Si Si O O Si Si O O O O Si Si O Si Si O Si O Si O O O O Si O Si Si O O O Si O O O O O Si O O O O O O O Si O Si O Si O O Si Si Si Si O O O O Hf O O O Hf O O O Hf O O Hf O O Hf Hf O O Hf O O O O Hf O O O O Hf Hf O Hf O Hf Hf O Hf O O O Hf O O Hf O O Hf O O O Hf Hf O Hf O O O O Hf Hf O O Hf O O O O O Hf O O O O O In O O O O Ge O O O Ge O O Ge O O Ge Ge Ge O In", "tags": "10011000111011110011001000001110011011000111110101101001111000011100110012112122211122112221111112212122222121121222112122112111221221122111222111111111111111111111111", "positions_angstrom": [[7.077, 8.968, 11.692], [8.002, 7.991, 6.143], [7.133, 3.147, 7.514], [7.954, 6.542, 9.593], [2.892, 8.058, 9.74], [8.863, 3.274, 5.606], [6.727, 7.056, 5.756], [1.797, 2.548, 8.592], [9.407, 8.187, 12.668], [8.673, 9.695, 15.005], [1.025, 6.47, 10.633], [3.029, 1.208, 6.679], [9.119, 0.101, 12.086], [5.634, 9.59, 11.977], [0.551, 3.177, 12.109], [5.178, 8.661, 14.714], [7.755, 9.486, 5.481], [6.931, 1.698, 5.257], [2.941, 5.192, 12.481], [4.283, 1.605, 12.045], [6.109, 5.636, 7.889], [7.339, 0.576, 7.617], [0.022, 3.152, 10.558], [2.779, 5.827, 8.494], [5.842, 5.8, 6.302], [6.678, 1.872, 8.384], [9.803, 2.257, 8.061], [6.895, 0.259, 6.058], [4.346, 8.673, 9.429], [10.491, 6.13, 15.098], [0.462, 0.601, 16.706], [10.271, 7.116, 8.274], [10.006, 3.238, 6.743], [3.051, 0.99, 11.188], [3.718, 1.911, 13.532], [5.298, 10.439, 6.061], [3.468, 5.816, 11.083], [6.329, 3.43, 10.935], [10.113, 4.796, 7.189], [2.876, 5.554, 6.895], [8.895, 7.682, 8.932], [6.978, 2.306, 9.917], [7.259, 3.591, 12.254], [4.794, 9.589, 10.635], [8.665, 9.152, 11.57], [1.303, 9.651, 12.13], [8.03, 8.326, 7.727], [6.132, 4.91, 10.334], [1.516, 6.285, 6.31], [5.588, 0.673, 12.311], [1.515, 0.542, 11.345], [4.183, 9.732, 8.226], [4.834, 2.917, 11.296], [0.881, 2.665, 6.094], [4.234, 6.1, 6.171], [9.195, 8.782, 10.076], [3.709, 8.428, 15.389], [2.401, 9.239, 18.273], [2.48, 6.497, 9.945], [3.01, 3.944, 6.701], [10.464, 6.344, 6.85], [6.355, 4.455, 5.486], [4.367, 0.51, 7.264], [10.088, 3.842, 13.212], [0.688, 0.707, 9.958], [6.394, 6.16, 9.359], [2.219, 2.569, 7.013], [7.271, 3.165, 5.901], [0.386, 2.174, 9.296], [5.43, 7.464, 9.427], [9.401, 7.14, 5.844], [5.075, 1.674, 8.167], [7.685, 9.889, 19.322], [9.217, 10.111, 23.028], [4.058, 4.844, 19.416], [9.758, 1.347, 17.576], [5.716, 8.648, 21.635], [9.236, 0.514, 19.431], [2.217, 0.871, 21.448], [2.217, 3.396, 21.637], [7.467, 0.905, 23.404], [10.339, 10.21, 13.649], [7.705, 1.979, 19.707], [1.712, 1.29, 17.513], [7.466, 7.529, 21.925], [3.965, 6.155, 23.396], [5.819, 4.333, 17.467], [2.18, 0.567, 19.423], [2.217, 10.113, 23.03], [3.968, 8.963, 23.456], [9.215, 0.865, 21.446], [5.951, 0.333, 19.362], [9.074, 4.211, 17.802], [7.476, 7.121, 19.83], [0.353, 9.82, 19.466], [0.344, 4.794, 19.514], [7.343, 3.059, 18.004], [3.967, 0.905, 23.4], [2.217, 8.646, 21.638], [6.149, 7.37, 14.944], [5.717, 6.122, 21.443], [4.003, 3.278, 18.065], [3.966, 2.28, 21.929], [9.216, 3.391, 21.64], [5.717, 4.864, 23.025], [7.464, 3.715, 23.455], [3.965, 7.532, 21.927], [5.514, 5.788, 15.98], [7.466, 8.963, 23.452], [2.246, 7.105, 15.444], [5.564, 1.996, 18.382], [0.468, 3.712, 23.455], [7.38, 1.485, 16.68], [5.718, 10.114, 23.028], [9.218, 8.642, 21.637], [0.464, 6.153, 23.405], [9.06, 5.868, 19.28], [3.416, 2.147, 19.652], [9.22, 6.115, 21.444], [2.146, 5.752, 19.268], [2.211, 6.12, 21.446], [3.967, 3.714, 23.455], [2.153, 4.177, 17.977], [0.377, 3.27, 18.042], [0.466, 7.526, 21.93], [0.438, 3.481, 15.984], [5.834, 5.912, 19.313], [7.374, 4.636, 19.483], [0.467, 8.962, 23.456], [7.466, 6.156, 23.396], [5.899, 3.64, 14.828], [2.216, 4.864, 23.028], [7.466, 2.278, 21.93], [0.649, 7.273, 19.796], [5.358, 9.524, 17.898], [0.467, 2.277, 21.929], [5.716, 3.397, 21.634], [1.956, 3.951, 12.162], [0.782, 8.492, 14.478], [0.253, 9.462, 16.911], [5.719, 0.871, 21.448], [9.217, 4.863, 23.029], [0.464, 0.903, 23.4], [3.657, 2.899, 16.109], [0.829, 1.579, 12.465], [7.81, 1.559, 14.041], [8.26, 4.375, 14.978], [0.824, 7.548, 12.349], [4.035, 10.096, 19.958], [5.892, 10.071, 15.12], [9.569, 7.354, 17.8], [4.879, 8.743, 13.112], [4.169, 3.241, 14.537], [3.607, 5.723, 15.808], [0.477, 1.982, 19.794], [2.215, 6.364, 13.393], [10.038, 4.44, 14.912], [3.937, 7.326, 19.692], [1.723, 6.973, 17.472], [4.041, 8.786, 18.712], [4.1, 4.635, 13.442], [0.413, 0.858, 15.135], [0.684, 8.351, 18.341], [7.383, 3.24, 13.946], [7.395, 0.419, 15.339], [5.585, 6.854, 17.584], [9.556, 7.926, 15.77]]}, "run_times": ["melt and quench of 2 cells with the learned potential PET-MAD, 64 runs (167 atoms): 2,345 to 8,513 s each on 4 vCPUs (AMD EPYC, Intel Xeon).", "r²SCAN relaxation, 126 runs (167 atoms): 116 to 744 s each on 16 vCPUs (AMD EPYC, Intel Xeon).", "HSE06 single point, 4 runs (167 atoms): 436 to 985 s each on 16 vCPUs (AMD EPYC, Intel Xeon).", "r²SCAN relaxation (167 atoms): 988 s on 16 vCPUs (Intel Xeon)."]}